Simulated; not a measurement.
{"formula": "LiHgPO4", "space_group": "P-42_1m", "property": "refractive index and optical absorption", "method": {"name": "r²SCAN by independent particles, moved to HSE06's gap, without excitons, local fields, phonons or spin–orbit coupling", "program": "dft", "known_error": "In our tests on 54 crystals with direct gaps over 1.2 eV, it missed the refractive index measured below the gap by 3% on average, while Abbe numbers were about a quarter too high, and absorption near the edge was often only half the measured."}, "notes": ["Local fields would lower the index and the absorption most for light polarised perpendicular to its layers. In our tests on four layered semiconductors, that index less the one within the layers was 0.2 to 0.6 too high, so a large birefringence may be half the real one, and a small one many times too small or of the wrong sign. If p, d or f levels of Hg form a band edge, spin–orbit coupling mixes them, which can brighten a weak or forbidden transition, though not one that parity forbids, and can shrink the spread between polarisations.", "The onsets share the error of HSE06's gap. In our tests on 150 semiconductors to which it gave 1 to 4 eV, HSE06 missed the measured gap by 0.3 eV on average, and was up to about 1 eV too narrow in ionic ones.", "The remaining notes are on the crystal's structure and ground state.", "The gap in r²SCAN is typically 20 to 30% too narrow, by our tests."], "caution": "Some of these results are doubtful; see the notes after them.", "values": {"refractive_index_at_long_wavelengths": 1.78, "electronic_permittivity": 3.18, "refractive_index_at_589_nm": 1.81, "refractive_index_at_589_nm_by_polarisation": {"across c": 1.84, "along c": 1.75}, "birefringence_at_long_wavelengths": 0.078, "birefringence_at_589_nm": 0.089, "abbe_number": 39, "onset_of_direct_absorption_at_1_per_μm_eV": 4.94, "onset_above_band_gap_eV": 1.3, "onset_of_direct_absorption_at_10_per_μm_eV": 5.45, "direct_absorption_at_589_nm_per_μm": 0, "efficiency_of_an_ideal_solar_cell_0.5_μm_thick_by_direct_absorption_percent": 0.0}, "structure": {"cell": {"a": 4.606, "c": 8.086}, "sites": [["Li", "2a", 0, 0, 0], ["Hg", "2c", 0, 0.5, 0.3363], ["P", "2c", 0, 0.5, 0.7621], ["O", "4e", 0.1836, 0.6836, 0.6396], ["O", "4e", 0.3072, 0.8072, 0.1287]], "relaxed_in": "r²SCAN", "starting_structure": "a measured one from the Crystallography Open Database"}, "ground_state": {"method": "r²SCAN", "program": "dft", "energy_above_hull_meV_per_atom": 0, "magnetic_order": "none"}, "notes_on_the_results": {"notes": ["Every transition is moved up by 1.23 eV, which makes the least direct gap 4.37 eV, as in HSE06. The band gap in HSE06 is 3.64 eV, and without phonons nothing is absorbed between the two.", "The transition across r²SCAN's least direct gap, at Γ, is weak: its Kane energy 2|p|²/m is 0.03 eV, as a mean over polarisations (0.05 across c and 0.00 along c). That is summed over the 2 transitions within about 0.03 eV of the lowest. The first transition at that point whose mean Kane energy is 1 eV or more lies 1.14 eV higher.", "Direct absorption that is under 1 per μm, but can still matter in a thick piece, begins at the least direct gap of 4.37 eV.", "Some polarisation reaches 1 per μm at 4.92 eV, and at 5.08 eV all of them do, a spread of 0.16 eV. By axis, it is first reached at 4.92 eV across c and 5.08 eV along c.", "Up to 11 eV, the mean ε₂, smoothed, has peaks of 2.9 at 6.1 eV, 2.1 at 8.4 eV and 3.0 at 10.7 eV.", "Spin–orbit coupling, which is left out, narrows the least direct gap by 0.07 eV, and may move the onsets by as much."]}, "run_times": {"this_property": ["HSE06 single point with band energies (14 atoms, 75 k-points, bands at 6 k-points): 17 s on 16 vCPUs (AMD EPYC).", "r²SCAN single point with independent-particle optics, 2 runs (14 atoms, 100 k-points): 12 s (1 k-point for the optics, 22 empty bands) and 2.0 min (39 empty bands) on 4 vCPUs (AMD EPYC).", "Together these used 13 vCPU-minutes."]}}